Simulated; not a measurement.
{"formula": "Cu2MoO5", "space_group": "C2/m", "property": "effective masses", "method": {"name": "r²SCAN without spin–orbit coupling or phonons, as the bare bands' conductivity masses, averaged over each edge's carriers at 300 K", "program": "The DFT code and BoltzTraP2 26.3.1"}, "notes": ["A carrier's mass is the harmonic mean over directions.", "The distance to the next band is the least at one k-point, among the states within 0.1 eV of the edge.", "The moments are held in their order, which a real crystal may have lost at 300 K. Another order, even of nearly the same energy, can halve or double a heavy mass.", "The remaining notes are on the crystal's structure and ground state.", "r²SCAN can choose the wrong magnetic order, or give one to a crystal that really has none."], "caution": "Some of these results are doubtful; see the notes after them.", "values": {"electron_mass_mₑ": 7.6, "electron_masses_by_direction_mₑ": {"at 19° from the normal to the bc plane": 6.2, "along b": 7.0, "at 19° from c": 11}, "electron_density_of_states_mass_mₑ": 7.5, "effective_density_of_conduction_states_at_300_K_per_cm3": 5.1e+20, "distance_to_the_next_conduction_band_of_its_spin_eV": 0.01, "hole_mass_mₑ": 5.0, "hole_masses_by_direction_mₑ": {"along b": 3.0, "along a": 6.2, "normal to the ab plane": 9.6}, "hole_density_of_states_mass_mₑ": 5.3, "effective_density_of_valence_states_at_300_K_per_cm3": 3e+20, "distance_to_the_next_valence_band_of_its_spin_eV": 0.03}, "structure": {"cell": {"a": 9.503, "b": 6.498, "c": 8.078, "beta": 121.24}, "sites": [["Cu", "4e", 0.25, 0.25, 0], ["Cu", "4i", 0.0578, 0, 0.1991], ["Mo", "4i", 0.4088, 0, 0.69], ["O", "4i", 0.1549, 0, 0.0345], ["O", "4i", 0.2585, 0, 0.4408], ["O", "4i", 0.3184, 0, 0.8298], ["O", "8j", 0.036, 0.2748, 0.7525]], "relaxed_in": "r²SCAN", "starting_structure": "a calculated one from the Open Quantum Materials Database"}, "ground_state": {"method": "r²SCAN", "program": "dft", "energy_above_hull_meV_per_atom": 31, "magnetic_order": "antiferromagnetic", "kind_of_order_is_decided_in_this_method": false}, "notes_on_the_results": {"notes": ["The gap of these bands, 1.00 eV, is well under HSE06's, 3.07, but HSE06 can overstate the gaps of such compounds, so either may be the nearer.", "The magnetic cell is twice as large as the crystal's primitive cell. That folds the bands, so the next band can be the same one, brought from another wavevector.", "The remaining notes are on the crystal's structure and ground state.", "The magnetic order is undecided, since the lowest states are too close to rank with confidence.", "The gap depends on the order: in r²SCAN and on the same k-points, another state, with a net moment of 1.0 μB per formula unit, has a gap that is 0.08 eV narrower.", "In its magnetic order, a distortion shifts atoms by up to 0.02 Å, which is averaged out in the structure that is given.", "Without a U, the gap in r²SCAN of a compound with moments on an open d shell can be several times too narrow."], "on_the_method": {"known_error": "We have no test on magnets or on bands as narrow as its electrons' and holes', whose masses depend strongly on the functional, and whose real carriers often hop as small polarons."}}, "run_times": {"this_property": ["r²SCAN single point with band energies, 8 runs (32 atoms, 96 k-points, spin-polarised): from 2.3 min (bands at 1 k-point) to 18 min (bands at 286 k-points) on 16 vCPUs, summing to 55 min.", "BoltzTraP2, band interpolation and Boltzmann transport (32 atoms, 16 bands, 398 irreducible k-points): 6 s on 4 vCPUs (AMD EPYC).", "Together these used 15 vCPU-hours."]}}